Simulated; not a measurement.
{"material": "amorphous SiO₂/largely crystalline HfO₂ with an oxide layer of C, at 3.6×10¹⁴ cations/cm²", "family": "thinner and thicker dipole layers between amorphous silica and largely crystalline hafnia", "design": {"dopant": "C", "codopant": null, "share": 50, "cations": 4}, "added_cations_1e14_per_cm2": {"C": 3.63}, "method": "Learned potentials made this structure. NEP89 quenched the two films, and PET-MAD relaxed them, and then, with every mass set to 25 u, melted the middle of the stack at 5000 K, held it at 3200 K for 4.5 ps, cooled it to 1400 K in 9 ps and then to 100 K, and relaxed it. r²SCAN at 500 eV (PAW, Γ point, dipole correction) then relaxed it for up to 12 steps, towards 0.12 eV/Å. Atoms tagged 0 stayed where the potentials put them, and those tagged 2 moved as one body. The undoped stacks' and crystalline oxides' values were calculated beforehand in the DFT code, with the same PAW files. A threshold shift is the vacuum step of a blank, which is the same stack with a layer of HfO₂, less this stack's. In trials with C alone, at eight cations a cell, no chain of bonds joined the silica to the hafnia in 12 of 16 cells. The shift of such a cell is that of two separate faces with the oxide between them, and not of a bonded gate stack. About half of the carbon was free CO₂. The blank's layer has as many cations as this one. What HSE06 adds to the blank is taken from a blank with eight. No cell was tested for whether bonds still join the silica to the hafnia.", "check_against_measurements": "At this dose the method failed its check. With La, Al and Y, mean shifts from the blank were 0.165 V off, where predicting no shift gives 0.166, though the three came out in the measured order. From the stack with no layer, which wasn't the check's zero, they were 0.05 V off. The measured values were interpolated or scaled from other doses, and the other elements and quantities are unchecked at this one. No measured shift was compared for C.", "limits": "There is no silicon channel, gate metal or fixed charge, and the layer was put at the interface by hand. The potentials have no explicit long-range electrostatics. PET-MAD's energies favour large dipoles more than r²SCAN's do, so it probably exaggerates differences between layers. The slab's free faces can set its gap. The melt's height is fixed by an assumed volume for each oxide, which the added thickness mostly repeats.", "note": "This is one small glass. Its step scatters from glass to glass by 0.6 to 1.2 V, depending on the layer, so only the mean of many is a prediction. A state's shares are as the DFT code divides it among the atoms, and another division would give other shares.", "zero_of_the_shifts": "The blank only adds HfO₂ to HfO₂, which should shift nothing, yet its vacuum step lies 0.21 ± 0.05 V from that of the stack with no layer, for an unknown cause. So the zero of these shifts is unsure by about that much, and those from the blank were mostly more negative than the measured ones.", "left_out_of_the_mean_because": "the gap was under 0.2 eV", "r2SCAN": {"vacuum_step_hafnia_less_silica_eV": -4.482, "slab_gap_eV": 0.035, "highest_filled_state_shares": {"Si": 0.06, "O": 0.94, "Hf": 0.0, "C": 0.0}, "lowest_empty_state_shares": {"Si": 0.0, "O": 0.41, "Hf": 0.58, "C": 0.0}, "threshold_shift_V": 3.793, "largest_force_left_eV_per_angstrom": 0.85, "dopants": {"C": {"effective_coordination_number": 2.33, "oxygen_bond_angstrom": 1.215, "share_of_its_oxygens_on_Si": 0.0, "share_of_its_oxygens_on_Hf": 0.7}}, "Si_O_Si_bridges": 47, "oxygens_on_one_Si": 2, "O_O_bonds": 0}, "structure_from_the_learned_potentials": {"cell_angstrom": [10.5, 10.5, 29.0], "elements": "Si O O O O O O O O O Si O Si O O Si Si Si O O O O Si O O O O O Si O O Si O O O Si Si O O O O O O O O Si O Si O O Si Si Si O Si Si Si Si O O Si O O Si O O O Si O O Si O O O Hf Hf Hf O O Hf Hf O O O O Hf O O O Hf O O Hf O O O Hf O O Hf Hf Hf O Hf O O O O Hf O Hf O O O Hf Hf O O O O Hf O Hf O Hf O O O O Hf O O O O O O O Hf O O O O Hf Hf O O O O O O C O C O C C", "tags": "101111111000101100001001001001001111110001001000101111111000110011000111211211111111222211121212121221211221222221112122212122121222112111211222111111111111", "positions_angstrom": [[6.836, 4.26, 11.72], [1.604, 3.578, 8.864], [9.019, 1.428, 10.102], [1.533, 2.312, 11.184], [7.526, 5.593, 12.305], [8.03, 9.571, 9.902], [7.333, 0.455, 11.962], [6.134, 4.663, 10.306], [5.48, 9.447, 10.819], [5.848, 6.997, 9.226], [1.526, 3.075, 7.33], [8.261, 9.441, 5.599], [8.501, 1.56, 11.646], [1.726, 1.472, 7.265], [9.792, 6.807, 12.135], [0.5, 7.801, 11.724], [8.939, 3.014, 6.246], [4.393, 4.19, 7.272], [9.164, 0.213, 7.722], [5.529, 4.785, 6.214], [3.399, 0.479, 10.781], [5.599, 0.946, 6.428], [9.341, 0.075, 6.105], [0.001, 9.196, 12.378], [7.541, 5.536, 7.784], [2.897, 3.779, 6.667], [3.591, 2.154, 12.9], [0.413, 10.182, 5.843], [8.28, 0.438, 9.043], [1.892, 7.212, 12.38], [4.138, 5.215, 8.505], [7.196, 8.347, 6.232], [1.595, 5.053, 10.98], [7.479, 8.222, 12.034], [0.631, 7.982, 10.139], [0.208, 0.056, 13.188], [1.806, 8.117, 8.996], [5.632, 3.774, 12.687], [1.435, 9.415, 8.083], [3.192, 10.084, 6.195], [8.231, 4.339, 5.542], [9.701, 1.234, 12.705], [5.116, 2.912, 7.968], [6.744, 0.899, 8.758], [8.336, 6.703, 10.009], [7.1, 5.345, 6.224], [7.702, 2.66, 7.269], [7.386, 6.855, 8.728], [3.116, 8.533, 9.911], [7.171, 6.848, 5.544], [2.064, 3.623, 10.377], [4.984, 5.735, 9.78], [2.6, 1.303, 11.913], [7.933, 3.069, 11.751], [4.141, 9.764, 9.97], [8.268, 6.854, 11.622], [7.042, 9.54, 11.191], [1.708, 10.411, 6.826], [7.702, 8.119, 7.761], [9.097, 1.572, 5.454], [4.072, 3.603, 12.381], [3.227, 4.864, 13.007], [4.488, 10.1, 8.424], [6.295, 1.896, 7.566], [1.972, 6.838, 8.088], [1.761, 0.424, 12.965], [5.653, 8.899, 6.249], [4.717, 10.113, 6.815], [10.487, 3.394, 6.756], [3.682, 3.563, 10.762], [2.687, 5.904, 11.851], [4.03, 6.245, 10.99], [4.693, 5.984, 23.546], [3.837, 5.857, 19.983], [8.71, 6.192, 16.936], [6.132, 9.488, 22.019], [0.278, 4.238, 19.016], [0.027, 10.283, 14.794], [3.705, 9.809, 19.273], [9.088, 0.817, 19.457], [0.672, 9.748, 16.517], [2.205, 7.574, 18.167], [6.463, 5.985, 19.949], [7.384, 4.862, 17.441], [2.251, 5.986, 23.495], [0.881, 2.487, 22.014], [9.944, 9.486, 23.546], [5.017, 0.737, 21.728], [2.151, 4.038, 18.539], [5.478, 0.806, 19.161], [2.395, 8.275, 16.075], [10.266, 7.737, 21.731], [3.482, 7.709, 19.748], [5.018, 7.736, 21.733], [7.345, 6.967, 15.367], [10.267, 4.237, 21.73], [2.02, 0.662, 19.181], [2.251, 2.487, 23.487], [4.863, 4.338, 15.452], [8.797, 4.235, 23.123], [6.134, 2.486, 22.024], [7.308, 4.21, 19.31], [9.944, 5.986, 23.546], [7.044, 7.862, 19.313], [10.19, 4.953, 17.293], [5.017, 4.235, 21.732], [2.293, 0.734, 21.532], [8.997, 3.156, 19.362], [0.882, 5.987, 22.02], [2.251, 9.49, 23.492], [3.545, 4.234, 23.12], [7.502, 2.489, 23.502], [7.545, 4.232, 21.539], [5.918, 2.836, 19.845], [3.616, 3.928, 19.723], [10.378, 7.874, 19.197], [7.545, 0.742, 21.539], [0.347, 4.324, 14.504], [7.544, 7.736, 21.538], [4.692, 9.486, 23.543], [3.545, 0.735, 23.118], [1.371, 2.713, 15.82], [6.131, 5.985, 22.022], [2.393, 0.046, 17.229], [3.546, 7.735, 23.121], [7.502, 9.49, 23.492], [6.195, 9.561, 19.993], [2.295, 4.238, 21.533], [5.602, 8.337, 15.853], [8.796, 7.736, 23.122], [9.945, 2.485, 23.543], [10.266, 0.736, 21.728], [5.025, 7.847, 18.428], [7.431, 1.044, 18.613], [4.692, 2.484, 23.546], [0.812, 2.231, 19.893], [3.644, 1.881, 19.357], [4.14, 9.283, 17.19], [7.502, 5.987, 23.495], [10.462, 0.446, 18.006], [8.745, 6.618, 18.935], [2.294, 7.736, 21.537], [0.882, 9.486, 22.018], [8.797, 0.736, 23.122], [0.646, 6.05, 19.923], [7.364, 8.038, 17.246], [2.471, 6.05, 16.494], [5.192, 0.365, 17.276], [8.857, 9.203, 19.554], [10.243, 8.056, 17.188], [4.781, 4.274, 16.588], [4.744, 4.178, 17.756], [6.712, 7.792, 16.097], [1.082, 9.414, 19.923], [2.345, 7.182, 16.835], [0.869, 3.529, 15.16]]}, "structure_after_r2SCAN": {"cell_angstrom": [10.5, 10.5, 29.0], "elements": "Si O O O O O O O O O Si O Si O O Si Si Si O O O O Si O O O O O Si O O Si O O O Si Si O O O O O O O O Si O Si O O Si Si Si O Si Si Si Si O O Si O O Si O O O Si O O Si O O O Hf Hf Hf O O Hf Hf O O O O Hf O O O Hf O O Hf O O O Hf O O Hf Hf Hf O Hf O O O O Hf O Hf O O O Hf Hf O O O O Hf O Hf O Hf O O O O Hf O O O O O O O Hf O O O O Hf Hf O O O O O O C O C O C C", "tags": "101111111000101100001001001001001111110001001000101111111000110011000111211211111111222211121212121221211221222221112122212122121222112111211222111111111111", "positions_angstrom": [[6.786, 4.284, 11.758], [1.604, 3.578, 8.864], [8.99, 1.456, 10.1], [1.493, 2.324, 11.145], [7.555, 5.59, 12.332], [8.039, 9.58, 9.916], [7.359, 0.438, 11.999], [6.077, 4.687, 10.359], [5.484, 9.477, 10.83], [5.848, 6.997, 9.226], [1.526, 3.075, 7.33], [8.261, 9.441, 5.599], [8.477, 1.574, 11.637], [1.726, 1.472, 7.265], [9.787, 6.901, 12.122], [0.451, 7.999, 11.944], [8.939, 3.014, 6.246], [4.393, 4.19, 7.272], [9.164, 0.213, 7.722], [5.529, 4.785, 6.214], [3.565, 0.686, 10.74], [5.599, 0.946, 6.428], [9.341, 0.075, 6.105], [-0.027, 9.125, 13.049], [7.541, 5.536, 7.784], [2.897, 3.779, 6.667], [3.478, 2.248, 12.936], [0.413, 10.182, 5.843], [8.28, 0.438, 9.043], [1.846, 7.271, 12.409], [4.138, 5.215, 8.505], [7.196, 8.347, 6.232], [1.497, 5.031, 11.081], [7.453, 8.217, 12.033], [0.554, 8.676, 10.505], [0.283, 0.197, 13.226], [1.651, 8.329, 9.271], [5.571, 3.841, 12.749], [1.435, 9.415, 8.083], [3.192, 10.084, 6.195], [8.231, 4.339, 5.542], [9.728, 1.273, 12.661], [5.116, 2.912, 7.968], [6.744, 0.899, 8.758], [8.33, 6.697, 10.012], [7.1, 5.345, 6.224], [7.702, 2.66, 7.269], [7.386, 6.855, 8.728], [3.052, 8.734, 10.049], [7.171, 6.848, 5.544], [2.005, 3.668, 10.381], [4.95, 5.762, 9.777], [2.622, 1.372, 11.831], [7.855, 3.059, 11.794], [4.16, 9.861, 9.982], [8.263, 6.866, 11.615], [7.041, 9.544, 11.192], [1.708, 10.411, 6.826], [7.702, 8.119, 7.761], [9.097, 1.572, 5.454], [4.003, 3.695, 12.413], [3.197, 4.988, 13.019], [4.488, 10.1, 8.424], [6.295, 1.896, 7.566], [1.596, 6.843, 8.871], [1.791, 0.329, 12.733], [5.653, 8.899, 6.249], [4.717, 10.113, 6.815], [10.487, 3.394, 6.756], [3.62, 3.631, 10.802], [2.615, 5.977, 11.804], [3.963, 6.301, 10.949], [5.17, 6.478, 23.467], [4.289, 6.374, 19.89], [9.16, 6.731, 16.774], [6.609, 9.981, 21.94], [0.755, 4.75, 19.009], [0.322, 10.935, 14.864], [4.166, 10.299, 19.19], [9.535, 1.324, 19.391], [1.112, 10.264, 16.435], [2.67, 8.128, 17.98], [6.907, 6.462, 19.866], [7.846, 5.398, 17.337], [2.729, 6.48, 23.415], [1.359, 2.98, 21.935], [10.421, 9.98, 23.466], [5.494, 1.231, 21.649], [2.608, 4.523, 18.467], [5.916, 1.292, 19.073], [2.789, 8.821, 15.89], [10.743, 8.23, 21.652], [3.835, 8.206, 19.622], [5.496, 8.229, 21.653], [7.766, 7.507, 15.229], [10.745, 4.731, 21.651], [2.477, 1.149, 19.093], [2.729, 2.98, 23.408], [5.358, 5.407, 15.414], [9.275, 4.728, 23.044], [6.612, 2.98, 21.945], [7.776, 4.716, 19.188], [10.421, 6.479, 23.466], [7.443, 8.342, 19.201], [10.61, 5.515, 17.371], [5.495, 4.728, 21.652], [2.77, 1.227, 21.453], [9.459, 3.668, 19.304], [1.36, 6.48, 21.94], [2.729, 9.983, 23.413], [4.023, 4.727, 23.041], [7.98, 2.982, 23.422], [8.023, 4.725, 21.46], [6.375, 3.351, 19.754], [4.1, 4.439, 19.611], [10.777, 8.374, 19.101], [8.022, 1.235, 21.46], [-0.217, 5.729, 14.758], [8.022, 8.229, 21.459], [5.17, 9.979, 23.464], [4.023, 1.228, 23.038], [1.106, 3.883, 15.298], [6.609, 6.478, 21.942], [2.854, 0.566, 17.152], [4.024, 8.228, 23.042], [7.979, 9.983, 23.413], [6.66, 10.062, 19.914], [2.773, 4.731, 21.454], [5.987, 8.783, 15.78], [9.274, 8.229, 23.042], [10.423, 2.978, 23.464], [10.743, 1.229, 21.648], [5.446, 8.334, 18.363], [7.89, 1.571, 18.551], [5.17, 2.977, 23.467], [1.284, 2.727, 19.839], [4.106, 2.377, 19.264], [4.568, 9.772, 17.08], [7.98, 6.481, 23.415], [10.951, 0.94, 17.989], [9.164, 7.16, 18.854], [2.772, 8.229, 21.458], [1.36, 9.98, 21.939], [9.275, 1.229, 23.043], [1.143, 6.589, 19.853], [7.779, 8.506, 17.148], [2.731, 6.585, 16.297], [5.665, 0.811, 17.208], [9.314, 9.737, 19.498], [10.658, 8.572, 17.102], [5.261, 5.072, 16.494], [5.188, 4.716, 17.608], [7.121, 8.278, 15.988], [1.592, 9.851, 19.845], [2.713, 7.726, 16.627], [0.475, 4.802, 15.021]]}, "run_times": ["melt and quench of 2 cells with the learned potential PET-MAD, 64 runs (156 atoms): 2,138 to 4,787 s each on 4 vCPUs (AMD EPYC, Intel Xeon).", "r²SCAN relaxation, 121 runs (156 atoms): 128 to 679 s each on 16 vCPUs (AMD EPYC, Intel Xeon).", "HSE06 single point, 3 runs (156 atoms): 426 to 552 s each on 16 vCPUs (AMD EPYC)."]}